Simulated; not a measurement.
{"formula": "Na14Fe2O9", "space_group": "P-1", "property": "magnetic ordering temperature, exchange couplings and magnons", "method": {"name": "r²SCAN+U (U = 2.5 eV on Fe) fit to collinear orders' energies, with a classical Monte Carlo", "program": "The DFT code and UppASD 6.0.2", "known_error": "On oxides and fluorides with a U it was mostly too low, and came within a quarter of the measured ordering temperature for 7 of 9 in our first test but only 1 of 11 in a second, where it gave 0.1 to 2 times the measured one, and it was far too high for a ferromagnetic iodide."}, "notes": ["These values belong to the calculated collinear order, which may well not be the real one, and another order would have others.", "The couplings are from the energies of collinear orders, with the relaxed crystal held. 23 runs were made, in cells of up to 50 atoms. The k-meshes have 32 to 75 points.", "The Curie–Weiss temperature is much rougher than an ordering temperature, and can have the wrong sign where couplings compete.", "A coupling's neighbours are the number of such pairs that an atom of its first site has, on average.", "With the same couplings, quantum spins S would have mean-field and Curie–Weiss temperatures (S + 1)/S times as large as these classical ones.", "With a U the couplings and magnons may still be too strong. Classical spins order too low, which can hide that in the temperature.", "The remaining notes are on the crystal's structure and ground state.", "In our tests on oxides, the gap in r²SCAN with a U missed measured ones by 0.5 eV on average, and was about as often too wide as too narrow.", "r²SCAN+U can choose the wrong magnetic order, or give one to a crystal that really has none."], "caution": "The crystal's structure or ground state is in some doubt; see the notes after the results.", "values": {"curie_temperature_K": 2.9, "mean_field_temperature_K": 3.9, "curie_weiss_temperature_K": 3.9, "model_keeps_the_order": true, "magnon_bandwidth_meV": 0.8, "spin_wave_stiffness_meV_Å2": 2.9, "exchange_stiffness_pJ_per_m": 0.03, "mean_spins_with_what_they_induce_μB": {"Fe": 4.0}, "chief_couplings": [{"pair": "Fe–Fe", "distance_Å": 5.82, "neighbours": 1, "J_meV": 0.1}, {"pair": "Fe–Fe", "distance_Å": 5.84, "neighbours": 1, "J_meV": 0.09}, {"pair": "Fe–Fe", "distance_Å": 5.88, "neighbours": 1, "J_meV": 0.19}, {"pair": "Fe–Fe", "distance_Å": 6.1, "neighbours": 1, "J_meV": 0.13}, {"pair": "Fe–Fe", "distance_Å": 6.14, "neighbours": 1, "J_meV": 0.12}, {"pair": "Fe–Fe", "distance_Å": 6.21, "neighbours": 1, "J_meV": 0.18}, {"pair": "Fe–Fe", "distance_Å": 6.56, "neighbours": 2, "J_meV": 0.04}, {"pair": "Fe–Fe", "distance_Å": 6.58, "neighbours": 2, "J_meV": 0.04}, {"pair": "Fe–Fe", "distance_Å": 6.62, "neighbours": 2, "J_meV": 0.03}, {"pair": "Fe–Fe", "distance_Å": 8.79, "neighbours": 1, "J_meV": -0.02}, {"pair": "Fe–Fe", "distance_Å": 8.94, "neighbours": 1, "J_meV": -0.01}]}, "structure": {"cell": {"a": 6.564, "b": 6.624, "c": 9.269, "alpha": 89.15, "beta": 89.65, "gamma": 59.87}, "sites": [["Na", "2i", 0, 1.0015, 0.2521], ["Na", "2i", 0.0379, 0.6405, 0.0927], ["Na", "2i", 0.0638, 0.3131, 0.4068], ["Na", "2i", 0.3117, 0.6264, 0.4086], ["Na", "2i", 0.3225, 0.0374, 0.0914], ["Na", "2i", 0.3605, 0.6794, 0.9087], ["Na", "2i", 0.3782, 0.9309, 0.5909], ["Fe", "2i", 0.3324, 0.3309, 0.7394], ["O", "1a", 0, 0, 0], ["O", "2i", 0.0586, 0.2992, 0.6609], ["O", "2i", 0.3064, 0.6402, 0.6655], ["O", "2i", 0.3322, 0.3373, 0.9589], ["O", "2i", 0.3607, 0.9482, 0.3375]], "relaxed_in": "r²SCAN+U (U = 2.5 eV on Fe)", "starting_structure": "a calculated one from the Materials Project"}, "ground_state": {"method": "r²SCAN+U", "program": "dft", "energy_above_hull_meV_per_atom": 45, "magnetic_order": "ferromagnetic", "kind_of_order_is_decided_in_this_method": false}, "notes_on_the_results": {"notes": ["They are fitted to E = −Σ J e·e over pairs of unit vectors, so a positive J favours parallel spins. There are 12 couplings, out to 9.3 Å, which take in those of longer bonds. Of the couplings, 1 is too small to tell from none, and taken as none. The fit has no separate term for 4 bonds within that reach, the shortest at 8.81 Å, so their couplings are either missing or taken in by others. The fit misses the energies by 0.01 meV per spin, where those energies span 0.79 meV per spin.", "All of one atom's couplings add up to: Fe +1.01 meV.", "In the model this order is stable against every small turn, so no spiral, canting or other order lies lower.", "The magnons are from linear spin-wave theory without anisotropy. Their stiffness is the geometric mean of three principal values that run from 2.1 to 4.5 meV Å².", "The remaining notes are on the crystal's structure and ground state.", "The magnetic order is undecided, since the lowest states are too close to rank with confidence.", "The gap depends on the order: in r²SCAN+U and on the same k-points, another state, with opposed spins and no net moment, has a gap that is 0.09 eV wider."]}, "run_times": {"this_property": ["r²SCAN+U single point, 23 runs (spin-polarised): from 17 s (50 atoms, 32 k-points) to 79 s (50 atoms, 36 k-points) on 16 vCPUs, summing to 17 min.", "UppASD, classical Heisenberg Monte Carlo temperature scan with the model's ground state and spin waves (2 spins and 14 couplings per cell, supercells of some thousands of spins): 25 s on 16 vCPUs (AMD EPYC).", "Together these used 4.8 vCPU-hours."]}}